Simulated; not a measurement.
{"formula": "C9H7NO4Zn", "space_group": "C2/c", "property": "lattice thermal conductivity", "of": {"temperature_K": 600}, "method": {"name": "the phonons' Boltzmann equation with three-phonon, four-phonon and isotope scattering, and wave-like tunnelling between branches, on forces from r²SCAN+rVV10", "program": "The DFT code, phono3py 4.13 and FourPhonon 1.3, with our own scripts for the force constants", "known_error": "In our tests near 300 K, some in PBEsol, crystals that were too anharmonic for this method or had imaginary modes came out at 0.3 to 4 times the measured value."}, "notes": ["An element's sites are numbered in the order in which the structure lists them.", "Wavevectors q are in the reciprocal axes of the conventional cell. After ≡ comes the shortest equivalent one.", "The remaining notes are on the crystal's structure and ground state.", "The gap in r²SCAN+rVV10 is typically 20 to 30% too narrow, by our tests."], "caution": "Some of these results are doubtful; see the notes after them.", "structure": {"cell": {"a": 8.498, "b": 13.953, "c": 7.169, "beta": 112.53}, "sites": [["N", "4e", 0, 0.2316, 0.25], ["H", "4e", 0, 0.5061, 0.25], ["H", "8f", 0.1311, 0.2361, 0.8008], ["H", "8f", 0.1512, 0.3185, 0.6243], ["H", "8f", 0.2265, 0.165, 0.118], ["Zn", "4e", 0, 0.0846, 0.25], ["C", "4e", 0, 0.4284, 0.25], ["C", "8f", 0.1385, 0.2787, 0.2503], ["C", "8f", 0.1448, 0.3789, 0.2606], ["C", "8f", 0.1943, 0.0663, 0.7025], ["C", "8f", 0.2208, 0.2805, 0.7653], ["O", "8f", 0.0584, 0.097, 0.5719], ["O", "8f", 0.2093, 0.01, 0.304]], "relaxed_in": "r²SCAN+rVV10", "starting_structure": "a measured one from the Crystallography Open Database"}, "values": {"conductivity_W_per_m_K": null}, "ground_state": {"method": "r²SCAN+rVV10", "program": "dft", "energy_above_hull_meV_per_atom": 161, "magnetic_order": "none"}, "notes_on_the_results": {"notes": ["The conductivity isn't settled, since the calculation gives its phonons a mean width of 39.3% of their frequencies, counting none as over 100%, which is too wide for the method, whose limit is 8%. That width may be the method's error, since the crystal has stiff bonds, with phonons up to 3182 cm⁻¹, and where such bonds swing, as in a molecular ion, this method can overstate four-phonon scattering. Without four-phonon scattering, whose calculated rates are unsure once they are so high, the mean width would be 3.4%. The fitted force constants give no imaginary phonon.", "The solution itself came to 2.11 W/(m K), as a mean over directions. That and the figures below may be far off, and count as no values. In our tests, crystals that were too anharmonic mostly came out at 0.4 to 0.9 times their measured conductivities, but CuI at 4 times. The force constants were fitted to the forces in 70 randomly displaced supercells, with Born charges found by perturbation theory with r²SCAN.", "By direction, the solution came to 1.87 W/(m K) along a, 2.48 along b and 1.78 along c, and its principal values are 1.65, 2.21 and 2.48. The lowest lies 29° from c.", "The heat capacity is 3.03 MJ/(m³ K). In displacements as large as classical thermal motion's, the cubic forces are 18% of the harmonic ones. The strongest bonds set that figure, which says little of a loosely held atom. Over all the modes, most of which carry little heat, the phonons' widths are on average 39.3% of their frequencies, and would be 3.4% without four-phonon scattering. Four-phonon collisions make 52% of the scattering of those that carry the heat.", "Half of the heat is carried by phonons below 56 cm⁻¹, and nine tenths below 102, in a spectrum that reaches 3182 and whose widest gap runs from 1651 to 3043. Half is carried by free paths of over 6.0 nm, in modes that hold 0.41% of the heat capacity. Half is carried by phonons that are faster than 2.7 km/s, and half by those that live longer than 1.3 ps. These medians follow whichever modes still carry the heat, so more scattering can raise them.", "By frequency, in steps of 20 cm⁻¹ from zero, the shares of the heat are 8, 25, 21, 24, 11, 6 and 2%, with 4% above 140. By branch, counted from the lowest at each wavevector, the first 6 carry 32, 24, 23, 4, 9 and 3%, and the other 126 together 6%.", "These are the 8 modes with the largest shares of the heat on this mesh of 90 wavevectors, each with its number of equivalent wavevectors, its frequency, speed and lifetime, and their joint share: branch 3 at q = (0, 1/3, 1/5), ×4, 65 cm⁻¹, 6.1 km/s, 1.3 ps, 8.2%; branch 3 at q = (0, 1/3, 0), ×2, 60 cm⁻¹, 7.2 km/s, 1.7 ps, 6.5%; branch 2 at q = (0, 1/3, 0), ×2, 30 cm⁻¹, 3.2 km/s, 7.4 ps, 5.5%; branch 1 at q = (1/3, 0, −1/5), ×2, 32 cm⁻¹, 3.3 km/s, 3.2 ps, 4.7%; branch 1 at q = (0, 0, 1/5), ×2, 18 cm⁻¹, 2.5 km/s, 7.2 ps, 4.6%; branch 2 at q = (0, 1/3, 1/5), ×4, 42 cm⁻¹, 3.2 km/s, 1.9 ps, 3.3%; branch 1 at q = (0, 1/3, 1/5), ×4, 34 cm⁻¹, 2.7 km/s, 2.6 ps, 3.1%; branch 3 at q = (0, 0, 1/5), ×2, 42 cm⁻¹, 3.9 km/s, 1.9 ps, 3.0%. The modes nearest Γ also stand for the longer waves that the mesh misses, so their shares, and those of the lowest frequencies, depend on the mesh. The four-phonon rates are sampled at random, so the lifetime and share of a mode that is scattered mostly that way can be far off.", "It would be 37% higher without four-phonon scattering, the same with one isotope of each element, and the same by relaxation times. Tunnelling between modes gives 81% of it, or 1.7 W/(m K), which is left out of the shares of the heat above. Our own correction for the longest sound waves, which phono3py's mesh samples poorly, gives 4% of the conductivity. In grains of 100 nm, whose walls scatter every phonon, it is 2.08 W/(m K), or 99% as much. That includes 1.7 W/(m K) of tunnelling, which was calculated again with the walls' scattering added to the modes' widths. Of the heat in those grains, tunnelling aside, half is carried below 57 cm⁻¹ and nine tenths below 107, and the lowest three branches carry 77%. With tunnelling, the conductivity within such a grain is 1.85 W/(m K) along a, 2.43 along b and 1.76 along c. Tunnelling isn't calculated again for the mean values without four-phonon scattering and with one isotope of each element, but is held at 1.7 W/(m K).", "By the fitted force constants, the lowest optical mode at Γ is 66 cm⁻¹, moving the atoms mostly along a, with 38% of its kinetic energy on C (11% on C5), 29% on Zn and 24% on O (16% on O2); and the lowest mode of the waves that double the cell, at the zone-boundary point q = (1, 0, 0) ≡ (0, 1, 0), is 32 cm⁻¹, with 39% of its kinetic energy on O (21% on O2 and 18% on O1), 32% on C (13% on C4) and 26% on Zn. Under 40 cm⁻¹ the fit can be off by tens of cm⁻¹, and can hide a weak instability. A mode can be low because its atoms are heavy, so these shares needn't show which atom is held most loosely.", "At 600 K its phonons are strongly damped. Heat then also shifts their frequencies, which is left out, and can change the value by a third or more. The widths and the four-phonon share may be too high, and the conductivity too low, since the crystal has stiff bonds, with phonons up to 3182 cm⁻¹, and where such bonds swing, as in a molecular ion, this method can overstate four-phonon scattering. Hydrogen's zero-point motion is large, and its effect on the force constants is left out. In our test, r²SCAN gave LiH 1.5 times its measured conductivity, and NaH 3 times a pressed pellet's.", "A separate calculation of its harmonic spectrum, by frozen waves, found no imaginary mode at its own wavevectors."]}, "run_times": {"this_property": ["Drawing of randomly displaced supercells: 10 s on 4 vCPUs (AMD EPYC).", "r²SCAN+rVV10 single point, 74 runs: from 5 s (132 atoms, 4 k-points) to 60 s (220 atoms, 4 k-points) on 16 vCPUs, summing to 17 min.", "r²SCAN DFPT permittivity and Born charges with their ground state (44 atoms, 24 k-points, further k-points of its own for the field's response): 26 s on 16 vCPUs (Intel Xeon).", "phono3py and FourPhonon, phonon Boltzmann transport with three-phonon scattering and randomly sampled four-phonon processes, after a fit of force constants to given forces (44 atoms, 90 three-phonon q-points): 17 min on 16 vCPUs (AMD EPYC).", "Together these used 9.3 vCPU-hours."]}}